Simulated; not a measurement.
{"series": "A free film of a compound in the phase polar orthorhombic (Pca2₁) with (101) faces, 8 layers of cations thick, at its crystal's own lattice, with 1 × (Cl⁻ added on the polarisation's positive face and H⁺ added on its negative one) in the cell", "what_changes": "the compound", "about": "These values are gathered from the members' own records, and the series may have further members that aren't given here. A pair of members is compared in the methods that have both. The methods disagree on it if two put it in opposite orders, each by more than any stated margin, and it's otherwise too close to tell if one is within that margin. Signs are counted likewise. A percentage is null where the mean size is within the margin. Agreement between methods doesn't show that they're right.", "quantities": [{"quantity": "the mean surface energy of its two faces, against free HCl at 0 K, in J/m²", "methods_and_checks": ["Single points, in VASP unless another code is named, on r²SCAN+rVV10 structures that the learned potential PET-MAD searched, at 0 K with static nuclei. One-shot HSE06 is HSE06's energy and levels on r²SCAN+rVV10's orbitals, without self-consistency. It hasn't been checked against measurements. A search with twice the effort, from another seed, found a lower form, by over 0.02 J/m², in 3 of 34 films with an ending or moved ions that keep their phase. The largest gain was 0.09 J/m², or 8% of their mean surface energy. The records give the forms so found, but a film with no such start may have missed as much."], "members": [{"member": "HfO2", "note": "The bare film that its change counts from is only metastable, 0.27 J/m² over one that has left the phase, in r²SCAN+rVV10.", "r²SCAN+rVV10": 1.466, "r²SCAN": 1.253, "PBEsol": 1.174, "LDA": 1.341, "one-shot HSE06": 1.148, "HSE06": 1.143}, {"member": "ZrO2", "note": "The bare film that its change counts from is only metastable, 0.24 J/m² over one that has left the phase, in r²SCAN+rVV10.", "r²SCAN+rVV10": 1.306, "r²SCAN": 1.115, "PBEsol": 1.061, "LDA": 1.227, "one-shot HSE06": 1.047, "HSE06": 1.046}, {"member": "Hf0.5Zr0.5O2", "note": "The bare film that its change counts from is only metastable, 0.21 J/m² over one that has left the phase, in r²SCAN+rVV10.", "r²SCAN+rVV10": 1.37, "r²SCAN": 1.168, "PBEsol": 1.104, "LDA": 1.274, "one-shot HSE06": 1.086, "HSE06": 1.082}], "agreement": {"margin": 0.02, "all methods": {"on_each_member's_sign": {"agree": 3, "disagree": 0}, "on_each_pair's_order": {"agree": 3, "disagree": 0}}, "r²SCAN against r²SCAN+rVV10": {"on_each_member's_sign": {"agree": 3, "disagree": 0}, "on_each_pair's_order": {"agree": 3, "disagree": 0}, "mean_difference": -0.202, "mean_absolute_difference_as_percent_of_the_mean_size": 14.6, "mean_absolute_difference_in_changes_between_members_as_percent_of_their_mean_size": 13.8}, "PBEsol against r²SCAN+rVV10": {"on_each_member's_sign": {"agree": 3, "disagree": 0}, "on_each_pair's_order": {"agree": 3, "disagree": 0}, "mean_difference": -0.268, "mean_absolute_difference_as_percent_of_the_mean_size": 19.4, "mean_absolute_difference_in_changes_between_members_as_percent_of_their_mean_size": 29.4}, "LDA against r²SCAN+rVV10": {"on_each_member's_sign": {"agree": 3, "disagree": 0}, "on_each_pair's_order": {"agree": 3, "disagree": 0}, "mean_difference": -0.1, "mean_absolute_difference_as_percent_of_the_mean_size": 7.2, "mean_absolute_difference_in_changes_between_members_as_percent_of_their_mean_size": 28.8}, "one-shot HSE06 against r²SCAN+rVV10": {"on_each_member's_sign": {"agree": 3, "disagree": 0}, "on_each_pair's_order": {"agree": 3, "disagree": 0}, "mean_difference": -0.287, "mean_absolute_difference_as_percent_of_the_mean_size": 20.8, "mean_absolute_difference_in_changes_between_members_as_percent_of_their_mean_size": 36.9}, "HSE06 against r²SCAN+rVV10": {"on_each_member's_sign": {"agree": 3, "disagree": 0}, "on_each_pair's_order": {"agree": 3, "disagree": 0}, "mean_difference": -0.29, "mean_absolute_difference_as_percent_of_the_mean_size": 21.0, "mean_absolute_difference_in_changes_between_members_as_percent_of_their_mean_size": 39.4}}}, {"quantity": "the film's energy over the compound's usual crystal, against free HCl at 0 K, in meV per cation", "methods_and_checks": ["Single points, in VASP unless another code is named, on r²SCAN+rVV10 structures that the learned potential PET-MAD searched, at 0 K with static nuclei. One-shot HSE06 is HSE06's energy and levels on r²SCAN+rVV10's orbitals, without self-consistency. It hasn't been checked against measurements. A search with twice the effort, from another seed, found a lower form, by over 0.02 J/m², in 3 of 34 films with an ending or moved ions that keep their phase. The largest gain was 0.09 J/m², or 8% of their mean surface energy. The records give the forms so found, but a film with no such start may have missed as much."], "members": [{"member": "HfO2", "note": "The bare film that its change counts from is only metastable, 0.27 J/m² over one that has left the phase, in r²SCAN+rVV10.", "r²SCAN+rVV10": 461.0, "r²SCAN": 417.4, "PBEsol": 393.3, "LDA": 429.5, "one-shot HSE06": 397.8, "HSE06": 396.9}, {"member": "ZrO2", "note": "The bare film that its change counts from is only metastable, 0.24 J/m² over one that has left the phase, in r²SCAN+rVV10.", "r²SCAN+rVV10": 412.7, "r²SCAN": 372.4, "PBEsol": 359.3, "LDA": 395.1, "one-shot HSE06": 365.2, "HSE06": 365.3}, {"member": "Hf0.5Zr0.5O2", "note": "The bare film that its change counts from is only metastable, 0.21 J/m² over one that has left the phase, in r²SCAN+rVV10.", "r²SCAN+rVV10": 432.1, "r²SCAN": 389.9, "PBEsol": 372.4, "LDA": 409.1, "one-shot HSE06": 377.8, "HSE06": 377.3}], "agreement": {"margin": 3.0, "all methods": {"on_each_member's_sign": {"agree": 3, "disagree": 0}, "on_each_pair's_order": {"agree": 3, "disagree": 0}}, "r²SCAN against r²SCAN+rVV10": {"on_each_member's_sign": {"agree": 3, "disagree": 0}, "on_each_pair's_order": {"agree": 3, "disagree": 0}, "mean_difference": -42.0, "mean_absolute_difference_as_percent_of_the_mean_size": 9.7, "mean_absolute_difference_in_changes_between_members_as_percent_of_their_mean_size": 6.8}, "PBEsol against r²SCAN+rVV10": {"on_each_member's_sign": {"agree": 3, "disagree": 0}, "on_each_pair's_order": {"agree": 3, "disagree": 0}, "mean_difference": -60.3, "mean_absolute_difference_as_percent_of_the_mean_size": 13.8, "mean_absolute_difference_in_changes_between_members_as_percent_of_their_mean_size": 29.6}, "LDA against r²SCAN+rVV10": {"on_each_member's_sign": {"agree": 3, "disagree": 0}, "on_each_pair's_order": {"agree": 3, "disagree": 0}, "mean_difference": -24.0, "mean_absolute_difference_as_percent_of_the_mean_size": 5.5, "mean_absolute_difference_in_changes_between_members_as_percent_of_their_mean_size": 28.8}, "one-shot HSE06 against r²SCAN+rVV10": {"on_each_member's_sign": {"agree": 3, "disagree": 0}, "on_each_pair's_order": {"agree": 3, "disagree": 0}, "mean_difference": -55.0, "mean_absolute_difference_as_percent_of_the_mean_size": 12.6, "mean_absolute_difference_in_changes_between_members_as_percent_of_their_mean_size": 32.5}, "HSE06 against r²SCAN+rVV10": {"on_each_member's_sign": {"agree": 3, "disagree": 0}, "on_each_pair's_order": {"agree": 3, "disagree": 0}, "mean_difference": -55.4, "mean_absolute_difference_as_percent_of_the_mean_size": 12.7, "mean_absolute_difference_in_changes_between_members_as_percent_of_their_mean_size": 34.6}}}, {"quantity": "the film's gap, in eV", "methods_and_checks": ["Single points, in VASP unless another code is named, on r²SCAN+rVV10 structures that the learned potential PET-MAD searched, at 0 K with static nuclei. One-shot HSE06 is HSE06's energy and levels on r²SCAN+rVV10's orbitals, without self-consistency. The crystals' ionisation energies in HSE06, one-shot or self-consistent, against 9 from photoemission on oxides and GaN: 7% off on average (our mark is 10%), and 3 are too large in size; the changes between them are 71% off (mark 50%), and 24 of 27 go the right way. This missed our marks. A search with twice the effort, from another seed, found a lower form, by over 0.02 J/m², in 3 of 34 films with an ending or moved ions that keep their phase. The largest gain was 0.09 J/m², or 8% of their mean surface energy. The records give the forms so found, but a film with no such start may have missed as much. With hydrogen on the faces, the levels depend on which of several nearly tied arrangements is lowest. In 33 of our first 94 watered films with several forms, those within 0.1 eV of each other differed by over 0.5 eV in the vacuum's step, and by up to 1.9 eV, or 30% of an ionisation energy. One-shot gaps are wider than self-consistent ones by 10% in TiO2, 32% in CeO2, and within 5% of them in our other compounds that had both."], "members": [{"member": "HfO2", "note": "The bare film that its change counts from is only metastable, 0.27 J/m² over one that has left the phase, in r²SCAN+rVV10.", "r²SCAN+rVV10": 4.32, "one-shot HSE06": 5.32, "HSE06": 5.12}, {"member": "ZrO2", "note": "The bare film that its change counts from is only metastable, 0.24 J/m² over one that has left the phase, in r²SCAN+rVV10.", "r²SCAN+rVV10": 4.03, "one-shot HSE06": 5.21, "HSE06": 5.04}, {"member": "Hf0.5Zr0.5O2", "note": "The bare film that its change counts from is only metastable, 0.21 J/m² over one that has left the phase, in r²SCAN+rVV10.", "r²SCAN+rVV10": 4.21, "one-shot HSE06": 5.35, "HSE06": 5.15}], "agreement": {"margin": 0.05, "all methods": {"on_each_member's_sign": {"agree": 3, "disagree": 0}, "on_each_pair's_order": {"agree": 2, "disagree": 0, "too_close_to_tell": 1}}, "one-shot HSE06 against r²SCAN+rVV10": {"on_each_member's_sign": {"agree": 3, "disagree": 0}, "on_each_pair's_order": {"agree": 2, "disagree": 0, "too_close_to_tell": 1}, "mean_difference": 1.11, "mean_absolute_difference_as_percent_of_the_mean_size": 26.4, "mean_absolute_difference_in_changes_between_members_as_percent_of_their_mean_size": 62.1}, "HSE06 against r²SCAN+rVV10": {"on_each_member's_sign": {"agree": 3, "disagree": 0}, "on_each_pair's_order": {"agree": 2, "disagree": 0, "too_close_to_tell": 1}, "mean_difference": 0.917, "mean_absolute_difference_as_percent_of_the_mean_size": 21.9, "mean_absolute_difference_in_changes_between_members_as_percent_of_their_mean_size": 72.4}}}, {"quantity": "the crystal's ionisation energy through the film's faces, as their mean, in eV", "methods_and_checks": ["Single points, in VASP unless another code is named, on r²SCAN+rVV10 structures that the learned potential PET-MAD searched, at 0 K with static nuclei. One-shot HSE06 is HSE06's energy and levels on r²SCAN+rVV10's orbitals, without self-consistency. The crystals' ionisation energies in HSE06, one-shot or self-consistent, against 9 from photoemission on oxides and GaN: 7% off on average (our mark is 10%), and 3 are too large in size; the changes between them are 71% off (mark 50%), and 24 of 27 go the right way. This missed our marks. A search with twice the effort, from another seed, found a lower form, by over 0.02 J/m², in 3 of 34 films with an ending or moved ions that keep their phase. The largest gain was 0.09 J/m², or 8% of their mean surface energy. The records give the forms so found, but a film with no such start may have missed as much. With hydrogen on the faces, the levels depend on which of several nearly tied arrangements is lowest. In 33 of our first 94 watered films with several forms, those within 0.1 eV of each other differed by over 0.5 eV in the vacuum's step, and by up to 1.9 eV, or 30% of an ionisation energy. One-shot gaps are wider than self-consistent ones by 10% in TiO2, 32% in CeO2, and within 5% of them in our other compounds that had both."], "members": [{"member": "HfO2", "note": "The bare film that its change counts from is only metastable, 0.27 J/m² over one that has left the phase, in r²SCAN+rVV10.", "r²SCAN+rVV10": 6.81, "one-shot HSE06": 7.56, "HSE06": 7.5}, {"member": "ZrO2", "note": "The bare film that its change counts from is only metastable, 0.24 J/m² over one that has left the phase, in r²SCAN+rVV10.", "r²SCAN+rVV10": 6.72, "one-shot HSE06": 7.47, "HSE06": 7.4}, {"member": "Hf0.5Zr0.5O2", "note": "The bare film that its change counts from is only metastable, 0.21 J/m² over one that has left the phase, in r²SCAN+rVV10.", "r²SCAN+rVV10": 6.77, "one-shot HSE06": 7.51, "HSE06": 7.45}], "agreement": {"margin": 0.05, "all methods": {"on_each_member's_sign": {"agree": 3, "disagree": 0}, "on_each_pair's_order": {"agree": 1, "disagree": 0, "too_close_to_tell": 2}}, "one-shot HSE06 against r²SCAN+rVV10": {"on_each_member's_sign": {"agree": 3, "disagree": 0}, "on_each_pair's_order": {"agree": 1, "disagree": 0, "too_close_to_tell": 2}, "mean_difference": 0.747, "mean_absolute_difference_as_percent_of_the_mean_size": 11.0, "mean_absolute_difference_in_changes_between_members_as_percent_of_their_mean_size": 11.1}, "HSE06 against r²SCAN+rVV10": {"on_each_member's_sign": {"agree": 3, "disagree": 0}, "on_each_pair's_order": {"agree": 1, "disagree": 0, "too_close_to_tell": 2}, "mean_difference": 0.683, "mean_absolute_difference_as_percent_of_the_mean_size": 10.1, "mean_absolute_difference_in_changes_between_members_as_percent_of_their_mean_size": 11.1}}}, {"quantity": "the energy of the change from the bare film, against free HCl at 0 K, in eV for each pair of charges", "methods_and_checks": ["Single points, in VASP unless another code is named, on r²SCAN+rVV10 structures that the learned potential PET-MAD searched, at 0 K with static nuclei. One-shot HSE06 is HSE06's energy and levels on r²SCAN+rVV10's orbitals, without self-consistency. It hasn't been checked against measurements. A search with twice the effort, from another seed, found a lower form, by over 0.02 J/m², in 3 of 34 films with an ending or moved ions that keep their phase. The largest gain was 0.09 J/m², or 8% of their mean surface energy. The records give the forms so found, but a film with no such start may have missed as much."], "members": [{"member": "HfO2", "note": "The bare film that its change counts from is only metastable, 0.27 J/m² over one that has left the phase, in r²SCAN+rVV10.", "r²SCAN+rVV10": -4.107, "r²SCAN": -3.841, "PBEsol": -3.616, "LDA": -3.928, "one-shot HSE06": -3.559, "HSE06": -3.545}, {"member": "ZrO2", "note": "The bare film that its change counts from is only metastable, 0.24 J/m² over one that has left the phase, in r²SCAN+rVV10.", "r²SCAN+rVV10": -3.874, "r²SCAN": -3.641, "PBEsol": -3.344, "LDA": -3.683, "one-shot HSE06": -3.394, "HSE06": -3.388}, {"member": "Hf0.5Zr0.5O2", "note": "The bare film that its change counts from is only metastable, 0.21 J/m² over one that has left the phase, in r²SCAN+rVV10.", "r²SCAN+rVV10": -3.844, "r²SCAN": -3.598, "PBEsol": -3.341, "LDA": -3.592, "one-shot HSE06": -3.297, "HSE06": -3.277}], "agreement": {"margin": 0.03, "all methods": {"on_each_member's_sign": {"agree": 3, "disagree": 0}, "on_each_pair's_order": {"agree": 2, "disagree": 0, "too_close_to_tell": 1}}, "r²SCAN against r²SCAN+rVV10": {"on_each_member's_sign": {"agree": 3, "disagree": 0}, "on_each_pair's_order": {"agree": 2, "disagree": 0, "too_close_to_tell": 1}, "mean_difference": 0.248, "mean_absolute_difference_as_percent_of_the_mean_size": 6.3, "mean_absolute_difference_in_changes_between_members_as_percent_of_their_mean_size": 12.5}, "PBEsol against r²SCAN+rVV10": {"on_each_member's_sign": {"agree": 3, "disagree": 0}, "on_each_pair's_order": {"agree": 2, "disagree": 0, "too_close_to_tell": 1}, "mean_difference": 0.508, "mean_absolute_difference_as_percent_of_the_mean_size": 12.9, "mean_absolute_difference_in_changes_between_members_as_percent_of_their_mean_size": 14.8}, "LDA against r²SCAN+rVV10": {"on_each_member's_sign": {"agree": 3, "disagree": 0}, "on_each_pair's_order": {"agree": 2, "disagree": 0, "too_close_to_tell": 1}, "mean_difference": 0.207, "mean_absolute_difference_as_percent_of_the_mean_size": 5.3, "mean_absolute_difference_in_changes_between_members_as_percent_of_their_mean_size": 27.8}, "one-shot HSE06 against r²SCAN+rVV10": {"on_each_member's_sign": {"agree": 3, "disagree": 0}, "on_each_pair's_order": {"agree": 2, "disagree": 0, "too_close_to_tell": 1}, "mean_difference": 0.525, "mean_absolute_difference_as_percent_of_the_mean_size": 13.3, "mean_absolute_difference_in_changes_between_members_as_percent_of_their_mean_size": 25.9}, "HSE06 against r²SCAN+rVV10": {"on_each_member's_sign": {"agree": 3, "disagree": 0}, "on_each_pair's_order": {"agree": 2, "disagree": 0, "too_close_to_tell": 1}, "mean_difference": 0.538, "mean_absolute_difference_as_percent_of_the_mean_size": 13.7, "mean_absolute_difference_in_changes_between_members_as_percent_of_their_mean_size": 30.8}}}, {"quantity": "the mean surface stress, in N/m", "methods_and_checks": ["Single points, in VASP unless another code is named, on r²SCAN+rVV10 structures that the learned potential PET-MAD searched, at 0 K with static nuclei. One-shot HSE06 is HSE06's energy and levels on r²SCAN+rVV10's orbitals, without self-consistency. It hasn't been checked against measurements. A search with twice the effort, from another seed, found a lower form, by over 0.02 J/m², in 3 of 34 films with an ending or moved ions that keep their phase. The largest gain was 0.09 J/m², or 8% of their mean surface energy. The records give the forms so found, but a film with no such start may have missed as much."], "members": [{"member": "HfO2", "note": "The bare film that its change counts from is only metastable, 0.27 J/m² over one that has left the phase, in r²SCAN+rVV10.", "r²SCAN+rVV10": 1.9}, {"member": "ZrO2", "note": "The bare film that its change counts from is only metastable, 0.24 J/m² over one that has left the phase, in r²SCAN+rVV10.", "r²SCAN+rVV10": 1.84}, {"member": "Hf0.5Zr0.5O2", "note": "The bare film that its change counts from is only metastable, 0.21 J/m² over one that has left the phase, in r²SCAN+rVV10.", "r²SCAN+rVV10": 1.99}]}, {"quantity": "the vacuum's level beside the polarisation's negative face, over that beside its positive one, in eV", "methods_and_checks": ["Single points, in VASP unless another code is named, on r²SCAN+rVV10 structures that the learned potential PET-MAD searched, at 0 K with static nuclei. One-shot HSE06 is HSE06's energy and levels on r²SCAN+rVV10's orbitals, without self-consistency. It hasn't been checked against measurements. A search with twice the effort, from another seed, found a lower form, by over 0.02 J/m², in 3 of 34 films with an ending or moved ions that keep their phase. The largest gain was 0.09 J/m², or 8% of their mean surface energy. The records give the forms so found, but a film with no such start may have missed as much. With hydrogen on the faces, the levels depend on which of several nearly tied arrangements is lowest. In 33 of our first 94 watered films with several forms, those within 0.1 eV of each other differed by over 0.5 eV in the vacuum's step, and by up to 1.9 eV, or 30% of an ionisation energy."], "members": [{"member": "HfO2", "note": "The bare film that its change counts from is only metastable, 0.27 J/m² over one that has left the phase, in r²SCAN+rVV10.", "r²SCAN+rVV10": -1.37, "r²SCAN": -1.39, "PBEsol": -1.3, "LDA": -1.24}, {"member": "ZrO2", "note": "The bare film that its change counts from is only metastable, 0.24 J/m² over one that has left the phase, in r²SCAN+rVV10.", "r²SCAN+rVV10": -1.14, "r²SCAN": -1.15, "PBEsol": -1.08, "LDA": -1.03}, {"member": "Hf0.5Zr0.5O2", "note": "The bare film that its change counts from is only metastable, 0.21 J/m² over one that has left the phase, in r²SCAN+rVV10.", "r²SCAN+rVV10": -1.34, "r²SCAN": -1.36, "PBEsol": -1.27, "LDA": -1.21}], "agreement": {"margin": 0.05, "all methods": {"on_each_member's_sign": {"agree": 3, "disagree": 0}, "on_each_pair's_order": {"agree": 2, "disagree": 0, "too_close_to_tell": 1}}, "r²SCAN against r²SCAN+rVV10": {"on_each_member's_sign": {"agree": 3, "disagree": 0}, "on_each_pair's_order": {"agree": 2, "disagree": 0, "too_close_to_tell": 1}, "mean_difference": -0.0167, "mean_absolute_difference_as_percent_of_the_mean_size": 1.3, "mean_absolute_difference_in_changes_between_members_as_percent_of_their_mean_size": 4.3}, "PBEsol against r²SCAN+rVV10": {"on_each_member's_sign": {"agree": 3, "disagree": 0}, "on_each_pair's_order": {"agree": 2, "disagree": 0, "too_close_to_tell": 1}, "mean_difference": 0.0667, "mean_absolute_difference_as_percent_of_the_mean_size": 5.2, "mean_absolute_difference_in_changes_between_members_as_percent_of_their_mean_size": 4.3}, "LDA against r²SCAN+rVV10": {"on_each_member's_sign": {"agree": 3, "disagree": 0}, "on_each_pair's_order": {"agree": 2, "disagree": 0, "too_close_to_tell": 1}, "mean_difference": 0.123, "mean_absolute_difference_as_percent_of_the_mean_size": 9.6, "mean_absolute_difference_in_changes_between_members_as_percent_of_their_mean_size": 8.7}}}, {"quantity": "the polar shift in the film's middle, as a percentage of the crystal's", "methods_and_checks": ["Single points, in VASP unless another code is named, on r²SCAN+rVV10 structures that the learned potential PET-MAD searched, at 0 K with static nuclei. One-shot HSE06 is HSE06's energy and levels on r²SCAN+rVV10's orbitals, without self-consistency. It hasn't been checked against measurements. A search with twice the effort, from another seed, found a lower form, by over 0.02 J/m², in 3 of 34 films with an ending or moved ions that keep their phase. The largest gain was 0.09 J/m², or 8% of their mean surface energy. The records give the forms so found, but a film with no such start may have missed as much. With hydrogen on the faces, the levels depend on which of several nearly tied arrangements is lowest. In 33 of our first 94 watered films with several forms, those within 0.1 eV of each other differed by over 0.5 eV in the vacuum's step, and by up to 1.9 eV, or 30% of an ionisation energy."], "members": [{"member": "HfO2", "note": "The bare film that its change counts from is only metastable, 0.27 J/m² over one that has left the phase, in r²SCAN+rVV10.", "r²SCAN+rVV10": 107.0}, {"member": "ZrO2", "note": "The bare film that its change counts from is only metastable, 0.24 J/m² over one that has left the phase, in r²SCAN+rVV10.", "r²SCAN+rVV10": 108.0}, {"member": "Hf0.5Zr0.5O2", "note": "The bare film that its change counts from is only metastable, 0.21 J/m² over one that has left the phase, in r²SCAN+rVV10.", "r²SCAN+rVV10": 109.0}]}]}